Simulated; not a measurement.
{"reaction": "CuI2 → CuI + I", "what": "Loss of I from copper diiodide as a radical, in the gas", "about": "Each species is calculated as one uncharged molecule in vacuum, in its lowest form found, whatever its form in a real solid, liquid or vapour. Molecules are chosen to fill series, and some have never been made.", "series": ["Loss of I from MI2 as a radical, in the gas", "Loss of X from CuX2 as a radical, in the gas"], "method": {"program": "The DFT code, in Gaussian basis sets, with all electrons and scalar relativity (X2C).", "structures": "Shapes, conformers and spins were searched with the learned potential OrbMol-v2. The lowest few of each spin were then relaxed in PBE0-D3(BJ), which also gave the harmonic vibrations. That used x2c-TZVPPall on C and H, and the energies' basis on other atoms.", "energies": "Single points on those structures, each with a search for lower electronic states, in x2c-TZVPPall (quadruple zeta from K on) with added diffuse functions, and with no counterpoise correction. Open shells are unrestricted, and so is a singlet where that lowers it. Each species has the spin that is lowest in ωB97M-V, which is the main method. ωB97M(2) is a double hybrid. Its second-order term can fail badly for a partly filled d shell, above all in the first row.", "CCSD(T)": "On restricted Hartree–Fock orbitals, in x2c-TZVPPall, plus MP2's change on going to x2c-QZVPPall with added diffuse functions. Hf to Hg instead have cc-pwCVTZ-PP and cc-pwCVQZ-PP, with core potentials. The valence is correlated, with any shells just under it, and the rest is frozen. It isn't extrapolated to a complete basis. Where CCSD(T)'s reference wasn't Hartree–Fock's lowest determinant, both runs of MP2 kept that reference, by maximum overlap. ", "thermal_terms": "An ideal gas at 1 bar, of rigid rotors with PBE0-D3(BJ)'s unscaled harmonic vibrations. The entropy of modes under about 100 cm⁻¹ is damped by Grimme's formula. Only one conformer counts, so entropies and free energies of floppy molecules are rough. All the methods share these terms, and the spin–orbit shift.", "charges_and_bond_orders": "Intrinsic charges and spin populations come from the DFT code's own form of intrinsic atomic orbitals, and bond orders are Wiberg–Mayer indices in similar orbitals.", "spin_orbit_coupling": "Its shift is that of self-consistent two-component PBE0, in a triple-zeta basis with spin–orbit core potentials on heavy atoms. A light degenerate radical has its first-order lowering instead, and a free F, Cl or Br atom has its hydride's shift plus that lowering (an atom's from the DFT code's built-in PBE atom)."}, "check_against_measurements": "On 30 measured transition metals' bond enthalpies (nearly all to F, Cl or methyl, and none of them to Zr or Hf), ωB97M-V is off by a mean of 18 kJ/mol (4.8%), and passes the marks that were set beforehand. Its changes between like molecules are 23% off, and 47 of the 49 clear ones have the right sign. The other methods' mean errors are PBE0-D3(BJ) 3.7%, r²SCAN-D4 6.2%, ωB97M(2) 5.3%, CCSD(T) 3.8% on 25. CCSD(T)'s leaves out 1 case with a free Cu atom or opposed spins, withheld by a rule made after this check showed that such values can be far off.", "check_of_the_search": "Of 139 random reactions that were searched again, with 2.5 times the effort and other random starts, 0 of 263 species and 2 of 32 saddles came out over 4 kJ/mol lower. The largest fall in a barrier was 41 kJ/mol (13%). The reaction enthalpies moved by a mean of 0.1 kJ/mol (0.04%). That leaves out 1 whose repeat hadn't ended.", "doubts": ["Some of these results are doubtful; see the notes after them."], "products_less_reactants": {"enthalpy_at_298_K_kJ_per_mol": {"ωB97M-V": 138.0, "PBE0-D3(BJ)": 178.5, "r²SCAN-D4": 221.3, "ωB97M(2)": 163.2, "CCSD(T)": 145.8}, "agreement": "The 5 values agree on its sign. They span 83 kJ/mol, or 60% of ωB97M-V's.", "its_parts_kJ_per_mol": {"ωB97M-V electronic energy": 149.0, "spin–orbit shift": -9.5, "PBE0-D3(BJ) zero-point energy": -2.0, "heating to 298 K": 0.4}, "PBE0-D3(BJ)_entropy_at_298_K_J_per_mol_K": 120, "ωB97M-V_Gibbs_energy_at_1_bar_kJ_per_mol": {"298 K": 102, "500 K": 76, "700 K": 50}, "D3(BJ)_dispersion's_part_of_PBE0's_value_kJ_per_mol": 5.8}, "the_broken_bond_in_PBE0-D3(BJ)": {"ligand": "I", "distances_Å": {"Cu–I": 2.361}, "bond_order": 0.71, "relaxed_force_constant_N_per_m": 172, "ligand's_intrinsic_charge_e": -0.34, "ligand's_Bader_charge_e": -0.26, "electronic_energy_to_part_the_unrelaxed_fragments_kJ_per_mol": 190, "their_relaxation_afterwards_kJ_per_mol": {"the rest": 0, "the ligand": 0}}, "ceilings_on_the_rate": {"method": "A rough ceiling, as no path was searched: the equilibrium constant, times the rate at which the two products would rejoin if every collision of hard spheres 5 Å across did so, and at most kT/h. A barrier to rejoining, a change of spin or the need to line up makes the real rate lower, perhaps by powers of ten. It's the forward rate alone, in the high-pressure limit, so a small molecule at a reactor's pressure can be far slower, and a surface far faster. The rates aren't checked against measurements, and an error of 10 kJ/mol changes one 8-fold at 300 °C. The methods share their entropies, whose error can be tenfold too, and isn't in the spread.", "200 °C": {"log10_of_the_rate_per_s": {"ωB97M-V": 0.8, "PBE0-D3(BJ)": -3.6, "r²SCAN-D4": -8.3, "ωB97M(2)": -1.9, "CCSD(T)": 0.0}, "spread_across_methods_in_powers_of_ten": 9.2, "in_ωB97M-V": {"set_by": "the products' parting", "ΔH_kJ_per_mol": 137, "log10_of_the_prefactor_of_exp(−ΔH/RT)_per_s": 16.0}}, "300 °C": {"log10_of_the_rate_per_s": {"ωB97M-V": 3.5, "PBE0-D3(BJ)": -0.2, "r²SCAN-D4": -4.1, "ωB97M(2)": 1.2, "CCSD(T)": 2.8}, "spread_across_methods_in_powers_of_ten": 7.6, "in_ωB97M-V": {"set_by": "the products' parting", "ΔH_kJ_per_mol": 137, "log10_of_the_prefactor_of_exp(−ΔH/RT)_per_s": 16.0}}, "400 °C": {"log10_of_the_rate_per_s": {"ωB97M-V": 5.4, "PBE0-D3(BJ)": 2.3, "r²SCAN-D4": -1.0, "ωB97M(2)": 3.5, "CCSD(T)": 4.8}, "spread_across_methods_in_powers_of_ten": 6.5, "in_ωB97M-V": {"set_by": "the products' parting", "ΔH_kJ_per_mol": 137, "log10_of_the_prefactor_of_exp(−ΔH/RT)_per_s": 16.0}}}, "species": [{"species": "CuI2", "name": "copper diiodide", "formula": "CuI2", "spin": "doublet", "⟨S²⟩_in_ωB97M-V": 0.762, "starts_relaxed": {"by the learned potential": 8, "by DFT, until clearly higher": 4}, "in_PBE0-D3(BJ)": {"bonds_to_the_centre": [{"ligand": "I", "count": 2, "distances_Å": {"Cu–I": 2.361}, "bond_order": 0.71, "relaxed_force_constant_N_per_m": 172, "ligand's_intrinsic_charge_e": -0.34}], "angles_degrees": {"I–Cu–I": [180]}, "centre's_charge_e": {"intrinsic": 0.69, "Bader": 0.52}, "centre's_intrinsic_spin_population": 0.33, "dipole_moment_D": 0.0, "highest_filled_level_eV": -7.59, "orbital_gap_eV": 1.88, "zero_point_energy_kJ_per_mol": 3.6, "entropy_at_298_K_J_per_mol_K": 316, "strongest_harmonic_infrared_bands_[cm⁻¹,km/mol]": [[332, 19]], "atoms_Å": "Cu 0.000 0.000 0.000; I -1.987 0.485 1.179; I 1.990 -0.482 -1.177"}}, {"species": "CuI", "name": "copper monoiodide", "formula": "CuI", "spin": "singlet", "spins_tried": ["singlet", "triplet"], "starts_relaxed": {"by the learned potential": 14, "by DFT, until clearly higher": 2}, "in_PBE0-D3(BJ)": {"bonds_to_the_centre": [{"ligand": "I", "count": 1, "distances_Å": {"Cu–I": 2.343}, "bond_order": 0.83, "relaxed_force_constant_N_per_m": 172, "ligand's_intrinsic_charge_e": -0.48}], "centre's_charge_e": {"intrinsic": 0.48, "Bader": 0.39}, "dipole_moment_D": 4.34, "highest_filled_level_eV": -6.88, "orbital_gap_eV": 3.96, "zero_point_energy_kJ_per_mol": 1.6, "entropy_at_298_K_J_per_mol_K": 256, "strongest_harmonic_infrared_bands_[cm⁻¹,km/mol]": [[262, 6]], "atoms_Å": "Cu 0.000 0.000 0.000; I 0.062 0.869 2.175"}}, {"species": "I", "name": "iodine atom", "formula": "I", "smiles": "[I]", "spin": "doublet", "⟨S²⟩_in_ωB97M-V": 0.753}], "notes_on_the_results": {"doubts": ["CuI2 has a degenerate ground state, whose spin–orbit lowering (about 21 kJ/mol to first order) is treated only roughly, and may be missed in part or wholly. Every method shares that error.", "CCSD(T) is unsure for CuI2, whose T1 diagnostic is 0.060.", "The DFT code warned of CuI2 in CCSD(T) (reference not lowest), so that method's value is less sure."]}, "run_times": ["search over shapes, conformers and spins, with the learned potential OrbMol-v2, 2 runs (2 to 3 atoms): 10 to 11 s each on 4 vCPUs (AMD EPYC).", "PBE0-D3(BJ) relaxations and vibrations, in the DFT code, 3 runs (1 to 3 atoms): 6 to 1,283 s each on 4 vCPUs (AMD EPYC).", "single points in four functionals, with PBE0's charges and bond orders, in the DFT code, 3 runs (1 to 3 atoms): 7 to 394 s each on 4 vCPUs (AMD EPYC).", "PBE0 single points without and with spin–orbit coupling, in the DFT code, 3 runs (1 to 3 atoms): 4 to 84 s each on 4 vCPUs (AMD EPYC).", "CCSD(T) in a triple-zeta basis, and MP2 in a quadruple-zeta one, in the DFT code, 2 runs (3 atoms): 267 to 376 s each on 8 vCPUs (AMD EPYC, Intel Xeon).", "CCSD(T) in a triple-zeta basis, and MP2 in a quadruple-zeta one, in the DFT code, 2 runs (1 to 2 atoms): 5 to 11 s each on 4 vCPUs (AMD EPYC).", "PBE0-D3(BJ) single points of the two unrelaxed fragments, in the DFT code (2 atoms): 20 s on 4 vCPUs (AMD EPYC)."]}